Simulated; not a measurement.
{"formula": "Co2ZrSn", "space_group": "P6_3/mmc", "property": "magnetic ground state among collinear orders", "method": {"name": "r²SCAN", "program": "dft", "known_error": "On metals of V to Ni other than oxides and halides in our tests, it told rightly whether a magnet has a net moment or is an antiferromagnet in 82 of 96, made strong magnets' net moments 14% too large on average, and gave moments to 13 of 22 that have no magnetic order. Its competing phases and elements may have used any of our builds. Put on one zero, their energies agreed within 0.13 meV per atom in nine of ten, but about one magnetic run in fifty ended in another state."}, "notes": ["The moments are spins alone, and a site's is that within a sphere whose radius is about 0.4 of its atom's shortest bond.", "The values with spin–orbit coupling rest on a further run, with no atom moved and the spins started along c. All the others leave it out.", "r²SCAN puts the magnetic metals Cr, Fe and Co too low in energy beside many of their compounds, so one that has been made can seem unstable, most of all where that element is among its competing phases.", "Plain r²SCAN's moments in the antiferromagnetic metals that we tested were about right where the measured ones are large, but 1 to 2 μB too high where those are about 2 μB or less. Plain r²SCAN also gives moments, small or large, to many metals that have no magnetic order."], "caution": "Some of these results are doubtful; see the notes after them.", "values": {"magnetic_order": "antiferromagnetic", "kind_of_order_is_decided_in_this_method": true, "net_moment_μB_per_formula_unit": 0.0, "site_moments_μB": {"Co": [1.46, -1.46], "Zr": [0.1, -0.1]}, "with_spin_orbit": {"sizes_of_spin_moments_μB": {"Co": 1.45}}, "without_it_on_the_same_k_points": {"sizes_of_spin_moments_μB": {"Co": 1.46}}, "list_of_orders": [{"order": "the ground state's order (spins opposed in none of the Co–Co pairs at 2.32 Å and 1/3 at 3.01 Å)", "energy_meV_per_magnetic_atom": -34}, {"order": "spins opposed in none of the Co–Co pairs at 2.32 Å and 2/3 at 3.01 Å", "energy_meV_per_magnetic_atom": -28}, {"order": "parallel spins", "energy_meV_per_magnetic_atom": 0}, {"order": "spins opposed in none of the Co–Co pairs at 2.32 Å and all at 3.01 Å", "energy_meV_per_magnetic_atom": 14.7}, {"order": "spins opposed in all of the Co–Co pairs at 2.32 Å and none at 3.01 Å", "energy_meV_per_magnetic_atom": 122}]}, "measured": ["Measured on ZrCo2Sn (Fm-3m): saturation moment per atom 0.45 μB (polycrystal, SQUID magnetometry).", "Measured on Co2ZrSn (L2_1, Fm-3m): saturation moment per atom 0.378 μB."], "structure": {"cell": {"a": 4.297, "c": 8.122}, "sites": [["Co", "4f", "1/3", "2/3", 0.6042], ["Zr", "2c", "1/3", "2/3", 0.25], ["Sn", "2a", 0, 0, 0]], "relaxed_in": "r²SCAN", "starting_structure": "a calculated one from the Open Quantum Materials Database"}, "ground_state": {"method": "r²SCAN", "program": "dft", "energy_above_hull_meV_per_atom": 85}, "notes_on_the_results": {"notes": ["By their coarse meshes of k-points, the list's energies can be several meV off.", "The crystal lies 85 meV per atom above another structure of this formula, a measured one (COD 1524615) in space group Fm-3m.", "Spins are parallel out to 2.37 Å, and opposed in 1/3 of the Co–Co pairs at 3.00 Å and in 2/3 at 4.30 Å. The spins form (100) layers 1.2 to 2.5 Å apart, two up and two down.", "This is the lowest state found from ten collinear starts. The list's distances and energies, per Co, are from rougher runs with fewer k-points, on the structure relaxed from parallel spins. With the two compared states relaxed and with the full k-points, this state lies 39 meV per Co below parallel spins. The list leaves out further states, from +63 up.", "In its magnetic order, a distortion strains the crystal by up to 0.2%, which is averaged out in the structure that is given."]}}